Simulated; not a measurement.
{"formula": "BaCaMgAsP", "space_group": "Cmc2_1", "property": "phonon spectrum", "method": {"name": "harmonic phonons by finite displacements in r²SCAN+rVV10", "program": "The DFT code for the forces and phonopy 4.13 for the interpolation, with our own scripts for the force constants and sums", "known_error": "In our tests of r²SCAN on insulators without moments, the highest optical frequency at Γ, without any longitudinal shift, was typically 1.3% from the measured one (91 crystals) and the entropy at 298 K 1.2% (62), with nine in ten within about 6 and 4%, but one soft polar mode was 30% too low."}, "notes": ["The force constants are from frozen waves at 6 distinct wavevectors, on a superlattice that is at least 8 Å across.", "The LO–TO splitting is from Born charges and ε∞ found by perturbation theory with r²SCAN.", "The optical frequencies at Γ are without the shift of the longitudinal modes.", "On a superlattice under 10 Å across the displacements may be off by 5% or more, since it has few of the long waves on which they rest.", "The sums over the modes are given whether or not the crystal survives to each temperature, and leave out anharmonicity and thermal expansion.", "An instability between the calculated wavevectors could be missed, as could a weak one to a uniform strain.", "The Debye temperature is that of a Debye spectrum with the same mean frequency, and can lie far from the usual one, which rests on the sound waves.", "The dispersion's lines are in the reciprocal axes of the conventional cell, and run from Γ up to the wave that doubles the primitive cell. A point with * is interpolated, which is least sure for the lowest branches, and can make a real mode imaginary. At ζ = 0 the longitudinal modes have their shift for that direction. On a superlattice under 10 Å across, a low mode with * can be off by half or more, as one was in our test of HfVGe.", "Wavevectors q are in the reciprocal axes of the conventional cell. After ≡ comes the shortest equivalent one."], "caution": "The crystal's structure or ground state is in some doubt; see the notes after the results.", "structure": {"cell": {"a": 4.394, "b": 17.381, "c": 7.118}, "sites": [["Ba", "4a", 0, 0.2018, 0], ["Ca", "4a", 0, 0.0287, 0.309], ["Mg", "4a", 0, 0.4066, 0.1412], ["As", "4a", 0, 0.4443, 0.5171], ["P", "4a", 0, 0.1613, 0.5511]], "relaxed_in": "r²SCAN+rVV10", "starting_structure": "a calculated one from the Open Quantum Materials Database"}, "values": {"has_imaginary_modes": false, "highest_frequency_cm-1": 360, "optical_frequencies_at_gamma_cm-1": [67, 70, 82, 85, 88, 116, 123, 127, 131, 158, 161, 161, 166, 170, 175, 181, 186, 200, 208, 219, 223, 231, 266, 289, 308, 327, 327], "highest_longitudinal_frequency_at_gamma_cm-1": 360, "frequencies_at_zone_boundary_cm-1": {"q = (1, 0, 1/2) ≡ (0, 1, 1/2)": [41, 41, 64, 64, 88, 88, 100, 100, 112, 112, 128, 128, 156, 156, 160, 160, 175, 175, 191, 191, 201, 201, 226, 226, 256, 256, 314, 314, 327, 327], "q = (1, 0, 0) ≡ (0, 1, 0)": [44, 48, 55, 62, 73, 76, 87, 92, 106, 123, 131, 131, 159, 159, 164, 166, 174, 180, 184, 188, 200, 200, 220, 232, 243, 258, 317, 317, 327, 328], "q = (0, 0, 1/2)": [45, 45, 57, 57, 66, 66, 103, 103, 120, 120, 124, 124, 150, 150, 156, 156, 180, 180, 190, 190, 204, 204, 230, 230, 269, 269, 301, 301, 327, 327], "q = (1/2, 1/2, 1/2)": [49, 49, 87, 87, 93, 93, 112, 112, 119, 119, 134, 134, 154, 154, 167, 167, 181, 181, 197, 197, 225, 225, 232, 232, 252, 252, 306, 306, 313, 313], "q = (1/2, 1/2, 0)": [63, 66, 79, 83, 93, 94, 114, 115, 119, 122, 142, 143, 144, 152, 156, 165, 176, 179, 188, 211, 213, 220, 237, 239, 240, 241, 299, 305, 319, 325]}, "dispersion_cm-1": {"(ζ, 0, 0)": {"ζ = 0": [0, 0, 0, 67, 70, 85, 88, 88, 116, 123, 127, 131, 158, 161, 163, 166, 170, 175, 181, 186, 208, 219, 223, 231, 232, 266, 289, 308, 327, 360], "ζ = 1/2*": [63, 66, 80, 83, 91, 95, 113, 115, 118, 123, 142, 142, 145, 152, 156, 165, 175, 179, 188, 212, 212, 220, 237, 239, 239, 242, 300, 303, 322, 324], "ζ = 1": [44, 48, 55, 62, 73, 76, 87, 92, 106, 123, 131, 131, 159, 159, 164, 166, 174, 180, 184, 188, 200, 200, 220, 232, 243, 258, 317, 317, 327, 328]}, "(0, ζ, 0)": {"ζ = 0": [0, 0, 0, 67, 70, 82, 85, 88, 116, 127, 131, 147, 158, 161, 161, 166, 170, 176, 181, 189, 200, 209, 219, 223, 245, 269, 308, 320, 327, 327], "ζ = 1/2*": [24, 32, 45, 64, 70, 77, 84, 91, 117, 124, 131, 136, 158, 159, 163, 166, 175, 176, 181, 189, 200, 206, 220, 227, 245, 263, 312, 319, 327, 328], "ζ = 1": [44, 48, 55, 62, 73, 76, 87, 92, 106, 123, 131, 131, 159, 159, 164, 166, 174, 180, 184, 188, 200, 200, 220, 232, 243, 258, 317, 317, 327, 328]}, "(0, 0, ζ)": {"ζ = 0": [0, 0, 0, 70, 73, 82, 85, 89, 117, 123, 127, 131, 158, 161, 161, 166, 174, 175, 186, 191, 200, 208, 220, 231, 266, 272, 289, 309, 327, 327], "ζ = 1/4*": [29, 34, 36, 67, 73, 74, 87, 93, 120, 120, 123, 137, 152, 154, 160, 164, 176, 179, 183, 197, 197, 208, 224, 232, 267, 271, 293, 307, 327, 327], "ζ = 1/2": [45, 45, 57, 57, 66, 66, 103, 103, 120, 120, 124, 124, 150, 150, 156, 156, 180, 180, 190, 190, 204, 204, 230, 230, 269, 269, 301, 301, 327, 327]}}, "density_of_states": {"bin_width_cm-1": 20, "percent_of_modes": [0, 1, 5, 6, 10, 8, 9, 8, 10, 8, 7, 9, 5, 1, 4, 4, 6, 1]}, "mean_frequency_cm-1": 172, "mean_frequency_by_element_cm-1": {"Ba": 82, "Ca": 177, "Mg": 243, "As": 140, "P": 216}, "debye_temperature_of_the_mean_frequency_K": 329, "widest_gap_cm-1": 9, "branch_groups": [{"branches": 26, "range_cm-1": [0, 272], "kinetic_energy_percent": {"As": 23, "Ba": 23, "Ca": 22, "P": 18, "Mg": 14}}, {"branches": 4, "range_cm-1": [281, 360], "kinetic_energy_percent": {"Mg": 60, "P": 33}}], "zero_point_energy_meV_per_atom": 31.9, "vibrational_free_energy_meV_per_atom": {"50 K": 31, "100 K": 27, "200 K": 8, "298 K": -22, "600 K": -156, "1000 K": -394}, "vibrational_entropy_J_per_K_mol_atoms": {"50 K": 3.7, "100 K": 11.5, "200 K": 24.6, "298 K": 33.6, "600 K": 50.5, "1000 K": 63.1}, "isochoric_heat_capacity_J_per_K_mol_atoms": {"50 K": 7.2, "100 K": 15.5, "200 K": 21.6, "298 K": 23.3, "600 K": 24.5, "1000 K": 24.8}, "isochoric_specific_heat_at_298_K_J_per_g_K": 0.379, "mean_on_site_force_constant_N_per_m": {"Ba": 63, "Ca": 81, "Mg": 92, "As": 95, "P": 94}, "rms_displacement_along_one_axis_at_298_K_Å": {"Ba": 0.111, "Ca": 0.101, "Mg": 0.1, "As": 0.089, "P": 0.101}, "rms_displacement_along_one_axis_at_0_K_Å": {"Ba": 0.042, "Ca": 0.052, "Mg": 0.058, "As": 0.043, "P": 0.055}, "rms_displacement_by_axis_at_298_K_Å": {"Ba": {"a": 0.098, "b": 0.097, "c": 0.133}, "Ca": {"a": 0.096, "b": 0.113, "c": 0.092}, "Mg": {"a": 0.09, "b": 0.095, "c": 0.113}, "As": {"a": 0.086, "b": 0.091, "c": 0.091}, "P": {"a": 0.082, "b": 0.095, "c": 0.123}}}, "ground_state": {"method": "r²SCAN+rVV10", "program": "dft", "energy_above_hull_meV_per_atom": 4, "magnetic_order": "none"}, "notes_on_the_results": {"notes": ["The zone's boundary is listed only where a wave doubles the cell. The softest mode there has 74% of its kinetic energy on Ba. Ba moves furthest.", "The remaining notes are on the crystal's structure and ground state.", "At its size, the gap in r²SCAN+rVV10 is typically 20 to 40% too narrow, by our tests, and can be under half the real one."]}, "run_times": {"this_property": ["r²SCAN+rVV10 single point, 81 runs: from 6 s (10 atoms, 128 k-points) to 27 s (20 atoms, 64 k-points) on 16 vCPUs (AMD EPYC), summing to 23 min.", "r²SCAN DFPT permittivity and Born charges with their ground state (10 atoms, 120 k-points, further k-points of its own for the field's response): 30 s on 16 vCPUs (AMD EPYC).", "phonopy, phonon spectrum and thermal properties from given force constants (10 atoms): 2 s on 4 vCPUs (AMD EPYC).", "phonopy, phonon density of states from given force constants (10 atoms): 2 s on 4 vCPUs (AMD EPYC).", "phonopy, phonon dispersion from given force constants (10 atoms): 2 s on 4 vCPUs (AMD EPYC).", "Together these used 6.4 vCPU-hours."]}}